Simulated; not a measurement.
{"formula": "Rb3TlS3", "space_group": "C2/m", "property": "effective masses", "method": {"name": "r²SCAN+rVV10 without spin–orbit coupling or phonons, as the bare bands' conductivity masses, averaged over each edge's carriers at 300 K", "program": "The DFT code and BoltzTraP2 26.3.1", "known_error": "We have no test on bands as narrow as its holes', whose masses depend strongly on the functional, and whose real carriers often hop as small polarons, while in our tests the electrons' masses of 12 semiconductors were 8% off HSE06's."}, "notes": ["A carrier's mass is the harmonic mean over directions.", "The distance to the next band is the least at one k-point, among the states within 0.1 eV of the edge.", "Coordinates of k are in the reciprocal axes of the conventional cell.", "The remaining notes are on the crystal's structure and ground state.", "The gap in r²SCAN+rVV10 is typically 20 to 30% too narrow, by our tests."], "values": {"electron_mass_mₑ": 0.41, "electron_masses_by_direction_mₑ": {"at 22° from the normal to the ab plane": 0.32, "along b": 0.38, "at 14° from [10−1]": 0.62}, "electron_density_of_states_mass_mₑ": 0.4, "effective_density_of_conduction_states_at_300_K_per_cm3": 6.5e+18, "conduction_bottom_at": "Γ", "distance_to_the_next_conduction_band_eV": 0.65, "hole_mass_mₑ": 4.3, "hole_masses_by_direction_mₑ": {"along [101]": 1.8, "along b": 11, "at 9° from [10−1]": 23}, "hole_density_of_states_mass_mₑ": 9.8, "effective_density_of_valence_states_at_300_K_per_cm3": 7.7e+20, "valence_top_at": "near k = (0, 0.43, 0)", "distance_to_the_next_valence_band_eV": 0.0}, "structure": {"cell": {"a": 9.038, "b": 13.57, "c": 7.864, "beta": 100.51}, "sites": [["Rb", "4g", 0, 0.1748, 0], ["Rb", "4h", 0, 0.2387, 0.5], ["Rb", "4i", 0.3894, 0, 0.147], ["Tl", "4i", 0.1849, 0, 0.6484], ["S", "4i", 0.0994, 0, 0.3145], ["S", "8j", 0.1942, 0.3474, 0.2201]], "relaxed_in": "r²SCAN+rVV10", "starting_structure": "a calculated one from the Open Quantum Materials Database"}, "ground_state": {"method": "r²SCAN+rVV10", "program": "dft", "energy_above_hull_meV_per_atom": 0, "magnetic_order": "none"}, "notes_on_the_results": {"notes": ["The valence band comes within 0.02 eV of its top at Γ too."]}, "run_times": {"this_property": ["r²SCAN+rVV10 single point with band energies, 6 runs (14 atoms, 3×3×3 k-mesh): from 6 s (bands at 14 k-points) to 19 s (bands at 320 k-points) on 16 vCPUs, summing to 77 s.", "r²SCAN+rVV10 single point with band energies (14 atoms, 3×3×3 k-mesh, bands at 1 k-point): 20 s on 4 vCPUs (Intel Xeon).", "BoltzTraP2, band interpolation and Boltzmann transport (14 atoms, 10 bands, 531 irreducible k-points): 28 s on 4 vCPUs (AMD EPYC).", "Together these used 24 vCPU-minutes."]}}